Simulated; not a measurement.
{"formula": "CsCr3Se3", "space_group": "P6_3/m", "property": "magnetic ordering temperature, exchange couplings and magnons", "method": {"name": "r²SCAN linear response, with a classical Monte Carlo", "program": "The DFT code and UppASD 6.0.2"}, "notes": ["The spins are turned slightly, with all the electrons free to relax, and the energy is mapped on E = −Σ J e·e over pairs of unit vectors, so a positive J favours parallel spins.", "The magnons are from linear spin-wave theory without anisotropy.", "The Curie–Weiss temperature is much rougher than an ordering temperature, and can have the wrong sign where couplings compete.", "A coupling's neighbours are the number of such pairs that an atom of its first site has, on average.", "With the same couplings, quantum spins S would have mean-field and Curie–Weiss temperatures (S + 1)/S times as large as these classical ones.", "The remaining notes are on the crystal's structure and ground state.", "r²SCAN can choose the wrong magnetic order, or give one to a crystal that really has none."], "caution": "Some of these results are doubtful; see the notes after them.", "structure": {"cell": {"a": 9.642, "c": 4.542}, "sites": [["Cs", "2c", "1/3", "2/3", 0.25], ["Cr", "6h", 0.0294, 0.1935, 0.25], ["Se", "6h", 0.3251, 0.2749, 0.25]], "relaxed_in": "r²SCAN", "starting_structure": "a guess, made by putting other elements into another crystal's structure, and relaxing or resizing it with learned potentials"}, "values": {"neel_temperature_K": null, "mean_field_temperature_K": 899, "curie_weiss_temperature_K": -1340, "model_keeps_the_order": true, "magnon_bandwidth_meV": 204, "fastest_magnon_speed_km_per_s": 67, "slowest_magnon_speed_km_per_s": 7.3, "mean_spins_with_what_they_induce_μB": {"Cr": 3.5}, "chief_couplings": [{"pair": "Cr–Cr", "distance_Å": 2.86, "neighbours": 4, "spins": "opposed", "J_meV": -71.2}, {"pair": "Cr–Cr", "distance_Å": 3.02, "neighbours": 2, "spins": "parallel", "J_meV": -45.6}, {"pair": "Cr–Cr", "distance_Å": 4.16, "neighbours": 2, "spins": "opposed", "J_meV": -4.4}, {"pair": "Cr–Cr", "distance_Å": 4.54, "neighbours": 2, "spins": "parallel", "J_meV": 16.5}, {"pair": "Cr–Cr", "distance_Å": 6.62, "neighbours": 2, "spins": "opposed", "J_meV": -0.32}]}, "ground_state": {"method": "r²SCAN", "program": "dft", "energy_above_hull_meV_per_atom": 0, "magnetic_order": "antiferromagnetic"}, "notes_on_the_results": {"notes": ["In this calculation it is an insulator.", "All of one atom's couplings add up to: Cr +232 meV. In such a sum each counts as positive where it favours this order. The model fades them out between 7 and 14 Å, and each sum is of the faded ones, though the chief couplings are given whole. In the model, parallel spins lie 289 meV per spin above this order, with the structure held.", "In the model this order is stable against every small turn, so no spiral, canting or other order lies lower.", "In a classical Monte Carlo (UppASD) it orders at 174 K, against 899 K in mean field. Its couplings of over a twentieth of the strongest join the spins only into chains. The Monte Carlo's figure then rests on what little holds the order together, and on the shape of the sample that was simulated, so it isn't given as a value. Whether and where the real crystal orders would also depend on quantum fluctuations and on the anisotropy, which is left out.", "The response is on a k-mesh of 128 points, with a smearing of 0.05 eV.", "For Cr, Mn, Fe and Ni, r²SCAN's couplings are usually too strong (judging by Alaei et al., arXiv:2504.15764). Classical spins order too low, which partly hides that in the temperature.", "The remaining notes are on the crystal's structure and ground state.", "Without a U, the gap in r²SCAN of a compound with moments on an open d shell can be several times too narrow."]}, "run_times": {"this_property": ["r²SCAN single point (14 atoms, 54 k-points, spin-polarised, light settings): 29 s on 4 vCPUs (Intel Xeon).", "r²SCAN single point with exchange couplings (14 atoms, 128 k-points, spin-polarised): 17 min on 16 vCPUs (Intel Xeon).", "UppASD, classical Heisenberg Monte Carlo temperature scan with the model's ground state and spin waves (6 spins and 606 couplings per cell, supercells of some thousands of spins): 2.9 min on 2 vCPUs (AMD EPYC).", "Together these used 4.8 vCPU-hours."]}}